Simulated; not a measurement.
{"material": "amorphous Sb₁₃Se₄₈Te₃₉", "nominal_atomic_percent": {"Sb": 13.0, "Se": 48.0, "Te": 39.0}, "how_its_cells_were_made": "A learned potential (a NEP) cooled 6 melts of about 100 atoms (starting temperature 1200 K) at 0.7 K/ps, under 0.3 GPa, and another, PET-MAD, annealed them. VASP, in r²SCAN+rVV10 without spin, then relaxed each glass's atoms and volume at 0 K. The melts were cooled under a load, which was chosen to bring six trial glasses near their measured densities. So fast a quench leaves more disorder than a real glass has, and the composition may really crystallise or unmix.", "cell": "Number 2 of 6. One cell's values scatter about the glass's.", "atoms_in_the_cell": {"Sb": 14, "Se": 49, "Te": 40}, "structure": {"method": "A learned potential's quench, last relaxed in r²SCAN+rVV10 by our DFT code.", "cubic_cell_side_angstrom": 15.043, "positions_angstrom": {"Sb": [[12.4, 11.63, 7.73], [14.58, 14.09, 5.49], [12.17, 6.75, 0.21], [6.51, 2.12, 8.89], [14.89, 10.02, 5.48], [13.03, 10.86, 2.89], [1.83, 7.25, 4.02], [12.04, 0.05, 1.21], [7.66, 5.87, 8.55], [13.27, 3.03, 13.81], [7.46, 6.67, 4.82], [5.98, 9.81, 3.43], [5.65, 10.55, 11.51], [3.24, 11.64, 5.27]], "Se": [[2.31, 4.83, 4.94], [5.09, 7.39, 3.55], [5.51, 5.38, 10.14], [3.92, 3.76, 8.02], [10.79, 2.16, 0.11], [14.07, 8.14, 9.39], [6.19, 7.3, 7.02], [14.22, 7.2, 4.13], [13.52, 1.12, 4.09], [9.98, 6.57, 6.44], [10.65, 10.88, 1.72], [7.12, 12.56, 12.66], [6.08, 3.32, 14.97], [2.25, 6.44, 10.52], [12.65, 9.3, 6.56], [4.36, 2.32, 11.7], [0.58, 3.98, 12.95], [13.26, 8.78, 13.98], [12.6, 10.99, 10.29], [4.27, 3.85, 2.41], [13.9, 12.45, 1.02], [1.88, 8.62, 6.31], [13.82, 3.31, 1.43], [11.92, 5.22, 13.19], [13.96, 4.35, 9.03], [10.43, 13.88, 14.55], [4.29, 15.03, 14.6], [13.43, 14.94, 7.7], [6.79, 12.79, 1.48], [11.27, 11.67, 14.64], [8.43, 8.96, 4.14], [1.86, 10.0, 9.34], [12.09, 1.79, 11.66], [3.45, 11.12, 12.79], [12.99, 3.96, 5.66], [9.72, 7.67, 14.99], [2.93, 10.25, 2.84], [5.01, 13.39, 4.41], [3.99, 5.55, 13.26], [8.91, 1.97, 9.95], [7.4, 3.71, 7.05], [0.04, 11.84, 7.41], [12.44, 12.74, 4.63], [8.85, 7.13, 11.11], [1.24, 6.78, 0.69], [6.65, 0.13, 7.17], [15.02, 12.09, 12.82], [3.36, 12.71, 8.12], [5.34, 10.37, 5.92]], "Te": [[0.29, 9.15, 0.44], [9.64, 8.92, 12.77], [2.93, 12.24, 1.27], [8.78, 12.33, 5.92], [1.74, 12.12, 11.13], [11.65, 4.71, 9.71], [0.67, 0.96, 8.73], [6.32, 6.42, 12.42], [9.4, 10.24, 7.7], [3.76, 0.05, 2.99], [9.07, 14.45, 7.62], [2.54, 3.09, 10.12], [0.24, 7.49, 11.58], [10.73, 3.72, 2.17], [4.0, 6.59, 0.56], [4.2, 14.78, 12.07], [5.78, 12.31, 9.21], [9.44, 0.22, 3.54], [8.29, 2.69, 3.06], [8.13, 1.04, 12.22], [6.75, 0.0, 0.39], [0.8, 13.61, 2.34], [2.84, 0.08, 7.32], [10.58, 4.14, 6.57], [5.61, 9.32, 14.81], [7.73, 11.14, 14.68], [1.36, 3.59, 1.92], [13.92, 6.16, 6.57], [3.77, 8.47, 9.74], [7.01, 5.57, 0.68], [11.07, 12.89, 11.0], [4.95, 2.24, 4.26], [13.53, 14.68, 11.83], [11.61, 7.51, 9.87], [2.0, 2.6, 14.47], [8.69, 11.26, 10.15], [1.67, 5.19, 7.38], [11.34, 0.8, 5.51], [8.0, 3.66, 13.29], [14.42, 0.28, 14.39]]}}, "density": {"method": "The volume that VASP's r²SCAN+rVV10 gave after the learned potential's quench.", "known_error": "It was about 4% under the measured density in 32 chalcogenide glasses and films.", "g_per_cm3": 5.21}, "thermal_conductivity": {"method": "Calculated by the harmonic theory of Allen and Feldman, in r²SCAN+rVV10 without spin, by our plane-wave PAW DFT code. That relaxed the cell's atoms again at its volume, to 0.003 eV/Å, and found its force constants by perturbation theory, at 300 eV and Γ. They were interpolated to 4×4×4 wavevectors. The long-ranged forces of the Born charges are left out in this cell, where the filled and empty levels at that k-point, which may be a defect's, lie within 0.5 eV, and the levels there are smeared by 0.05 eV. A mode's diffusivity sums its couplings to the others by the heat flux, and we gave that sum's delta function a Gaussian's standard deviation of 0.28 meV, which is four spacings of the lower half of the modes. The modes have Bose–Einstein statistics, and the structure is frozen at every temperature. Anharmonicity, the long free paths of sound waves, any electrons' heat and a film's interfaces are left out.", "known_error": "It usually reads low, and it failed its check on changes. For about 35 chalcogenide glasses and films at room temperature, it gave a median of about 0.75 of the measured value, and 0.6 to 1.15 for eight in ten. Most bulk selenides read about 0.7, as did Ge₂Sb₂Te₅, the best-measured film, while one laboratory's films and two Te-rich glasses mostly read high. It followed the changes among bulk Ge–Ga–Se glasses, but among like tellurides it did worse than assuming none. Other temperatures are unchecked, and many such glasses soften or crystallise below 600 K.", "cautions": ["Some of these results are doubtful; see the notes after them."], "at_300_k_w_per_m_k": 0.149, "along_x_y_and_z_at_300_k_w_per_m_k": [0.177, 0.142, 0.128], "by_temperature_w_per_m_k": {"100 K": 0.14, "150 K": 0.145, "200 K": 0.147, "250 K": 0.148, "300 K": 0.149, "400 K": 0.149, "500 K": 0.15, "600 K": 0.15}, "notes_on_the_results": {"cautions": ["In this cell, some interpolated modes away from Γ are imaginary, and are left out."]}}, "run_times": ["r²SCAN+rVV10 relaxation, perturbation theory and Allen–Feldman sums in our DFT code (103 atoms): 3,091 s on 16 vCPUs (AMD EPYC)."]}